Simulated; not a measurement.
{"formula": "Sc2Fe9Al8", "space_group": "R-3m", "property": "a calculation that gave no result", "of": {"calculation": "magnetocrystalline anisotropy", "settings": {"functional": "r2SCAN", "self-consistent": false}}, "method": {"name": "magnetocrystalline anisotropy, for the crystal as relaxed in r²SCAN", "program": "dft"}, "notes": ["The remaining notes are on the crystal's structure and ground state.", "r²SCAN puts the magnetic metals Cr, Fe and Co too low in energy beside many of their compounds, so one that has been made can seem unstable, most of all where that element is among its competing phases.", "r²SCAN can give a metal moments that are too large, or that the real one lacks, and can choose the wrong order."], "structure": {"cell": {"a": 8.591, "c": 12.498}, "sites": [["Sc", "6c", 0, 0, 0.3656], ["Fe", "9d", 0.5, 0, 0.5], ["Fe", "18h", 0.1648, 0.8352, 0.4967], ["Al", "6c", 0, 0, 0.1247], ["Al", "18f", 0.3205, 0, 0]], "relaxed_in": "r²SCAN", "starting_structure": "a guess, made by putting other elements into another crystal's structure, and relaxing or resizing it with learned potentials"}, "ground_state": {"method": "r²SCAN", "program": "dft", "energy_above_hull_meV_per_atom": 2, "magnetic_order": "ferromagnetic"}, "notes_on_the_results": {"notes": ["The anisotropy is not settled, since the spins' response to spin–orbit coupling comes out unstable. An unstable response may be the method's fault, or the calculated collinear order may be no minimum."]}, "run_times": {"this_calculation": ["r²SCAN single point with force-theorem magnetic anisotropy, stopped by an error, 3 runs (19 atoms, 175 k-points, spin-polarised): 49 s to 1.7 min each on 16 vCPUs (AMD EPYC), summing to 3.6 min."]}}